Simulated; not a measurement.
{"formula": "MgO", "space_group": "Fm-3m", "property": "the optical frequencies, with the atoms that move in each", "method": {"name": "lattice dynamics at Γ, starting from the crystal as relaxed in optB88-vdW", "program": "VASP 6.6.1", "run_in": "optB88-vdW", "as_run": ["VASP calculated the vibrations at Γ from displacements in optB88-vdW, for the relaxed crystal."], "in_general": "The harmonic frequencies at the zone centre of the primitive cell are calculated in the ground state's own method and magnetic order, for a metal or an insulator. They leave out the longitudinal shift, anharmonicity and the rest of the zone, so they can't show that a crystal is stable. Against 15 or more crystals' measurements, r²SCAN's and HSE06's highest frequency was typically 2 or 3% off, more if soft. Our DFT code gives the force constants, or VASP the forces on displaced atoms, from which our own scripts take them. The scripts impose the crystal's symmetry and the acoustic sum rule, and find the modes."}, "notes": ["VASP calculated the vibrations at Γ from displacements in optB88-vdW, for the relaxed crystal."], "values": {"lowest_optical_vibration_at_Γ_in_cm⁻¹": 382, "highest_vibration_at_Γ_without_the_longitudinal_shift_in_cm⁻¹": 382}, "structure": {"cell": {"a": 4.23}, "sites": [["Mg", "4a", 0, 0, 0], ["O", "4b", 0.5, 0.5, 0.5]], "relaxed_in": "optB88-vdW", "starting_structure": "a measured one from the Crystallography Open Database"}, "notes_on_the_results": {"notes": ["Optical vibrations at Γ in cm⁻¹: 382 (×3). Its kinetic energy is 60% O and 40% Mg. In a polar crystal these are the transverse frequencies.", "Each element's frequency in cm⁻¹, if one of its atoms moved in every primitive cell, all in step, with the other atoms held, as a root mean square over sites and directions: Mg 241 and O 297. That leaves out the forces between an atom and its own copies, the nearest 3.0 Å away, so an atom that moved alone could be far faster. The root mean square of all the frequencies at Γ, with the three acoustic ones as zero, is 270 cm⁻¹."]}, "run_times": {"this_calculation": ["VASP, optB88-vdW forces in one displaced cell for Γ phonons, 2 runs (2 atoms, 8×8×8 k-mesh): 13 to 16 s each on 16 vCPUs."]}}